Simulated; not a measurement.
{"formula": "La7Y5", "space_group": "C2/m", "property": "a calculation that gave no result", "of": {"calculation": "the analysis of the Fermi level"}, "method": {"name": "the analysis of the Fermi level, for the crystal as relaxed in r²SCAN", "program": "dft"}, "notes": ["The remaining notes are on the crystal's structure and ground state.", "r²SCAN can give a metal moments that are too large, or that the real one lacks, and can choose the wrong order."], "structure": {"cell": {"a": 19.403, "b": 3.737, "c": 13.606, "beta": 118.14}, "sites": [["La", "2a", 0, 0, 0], ["La", "4i", 0.1397, 0, 0.7519], ["La", "4i", 0.1674, 0, 0.5035], ["La", "4i", 0.4722, 0, 0.7492], ["Y", "2d", 0, 0.5, 0.5], ["Y", "4i", 0.1922, 0, 0.2462], ["Y", "4i", 0.3311, 0, 0.9974]], "relaxed_in": "r²SCAN", "starting_structure": "a calculated one from the Alexandria database"}, "ground_state": {"method": "r²SCAN", "program": "dft", "energy_above_hull_meV_per_atom": 21, "magnetic_order": "antiferromagnetic"}, "notes_on_the_results": {"notes": ["The DFT code has no result, since this run didn't finish."]}, "run_times": {"this_calculation": ["r²SCAN single point with density of states, 2 runs (24 atoms, 10×10×10 k-mesh, 18×18×18 k-mesh for the density of states, spin-polarised): 2.6 to 3.0 h each on 32 vCPUs (Intel Xeon).", "r²SCAN single point with density of states, out of memory (24 atoms, 15×15×15 k-mesh, 18×18×18 k-mesh for the density of states, spin-polarised): 33 s on 16 vCPUs (AMD EPYC).", "Together these used 180 vCPU-hours."]}}